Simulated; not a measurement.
{"formula": "FeHf(SO4)3", "space_group": "Cc", "property": "electric field gradients and quadrupole couplings", "method": {"name": "r²SCAN+U (U = 2.5 eV on Fe)", "program": "dft", "known_error": "In our tests on 74 crystals, none a known magnet or with a U, 83 quadrupole couplings lay typically 10% from the measured ones, but small ones can be far off, and in four salts with nearly degenerate d orbitals Fe's Mössbauer splittings were mostly 1.6 to 3 times too large."}, "notes": ["The gradients are for atoms at rest. Vzz is the tensor's principal value of largest size. A coupling is the size of eQVzz/h, for the isotope's tabulated quadrupole moment Q (Stone, IAEA, INDC(NDS)-0833, 2021). A site's number counts its element's sites in the structure's order.", "Spin–orbit coupling is left out, which can move the gradients at and beside Hf. In our tests it moved some heavy elements' by next to nothing, and Bi's in Bi₂Se₃ by over half.", "The gradients are those of the magnetic state, whose order, uneven filling of the orbitals or slight distortion can give a site a gradient or an asymmetry that the structure's symmetry forbids. Where it makes a site's atoms differ, the largest is given. An NQR line leaves out the hyperfine field of that order, which would split it.", "The remaining notes are on the crystal's structure and ground state.", "In our tests on oxides, the gap in r²SCAN with a U missed measured ones by 0.5 eV on average, and was about as often too wide as too narrow.", "r²SCAN+U can choose the wrong magnetic order, or give one to a crystal that really has none.", "With a U, an order of the d orbitals can distort a crystal far more than it really does."], "caution": "The crystal's structure or ground state is in some doubt; see the notes after the results.", "values": {"sites": {"Fe": {"Vzz_1e21_V_per_m2": 20.5, "asymmetry": 0.16}, "Hf": {"Vzz_1e21_V_per_m2": -1.84, "asymmetry": 0.26, "isotope": "177Hf", "quadrupole_coupling_size_MHz": 150, "highest_NQR_line_MHz": 32.0}, "S1": {"Vzz_1e21_V_per_m2": -3.91, "asymmetry": 0.39, "isotope": "33S", "quadrupole_coupling_size_MHz": 6.56, "highest_NQR_line_MHz": 3.36}, "S2": {"Vzz_1e21_V_per_m2": -3.63, "asymmetry": 0.3, "isotope": "33S", "quadrupole_coupling_size_MHz": 6.09, "highest_NQR_line_MHz": 3.09}, "S3": {"Vzz_1e21_V_per_m2": -4.01, "asymmetry": 0.44, "isotope": "33S", "quadrupole_coupling_size_MHz": 6.73, "highest_NQR_line_MHz": 3.47}, "O1": {"Vzz_1e21_V_per_m2": 13.8, "asymmetry": 0.02, "Vzz_axis": "towards a neighbouring S", "isotope": "17O", "quadrupole_coupling_size_MHz": 8.53, "highest_NQR_line_MHz": 2.56}, "O2": {"Vzz_1e21_V_per_m2": 14.0, "asymmetry": 0.1, "Vzz_axis": "towards a neighbouring S", "isotope": "17O", "quadrupole_coupling_size_MHz": 8.64, "highest_NQR_line_MHz": 2.59}, "O3": {"Vzz_1e21_V_per_m2": 14.6, "asymmetry": 0.05, "Vzz_axis": "towards a neighbouring S", "isotope": "17O", "quadrupole_coupling_size_MHz": 9.05, "highest_NQR_line_MHz": 2.71}, "O4": {"Vzz_1e21_V_per_m2": 14.1, "asymmetry": 0.07, "Vzz_axis": "towards a neighbouring S", "isotope": "17O", "quadrupole_coupling_size_MHz": 8.73, "highest_NQR_line_MHz": 2.62}, "O5": {"Vzz_1e21_V_per_m2": 14.6, "asymmetry": 0.04, "Vzz_axis": "towards a neighbouring S", "isotope": "17O", "quadrupole_coupling_size_MHz": 9.01, "highest_NQR_line_MHz": 2.7}, "O6": {"Vzz_1e21_V_per_m2": 14.5, "asymmetry": 0.08, "Vzz_axis": "towards a neighbouring S", "isotope": "17O", "quadrupole_coupling_size_MHz": 8.97, "highest_NQR_line_MHz": 2.69}, "O7": {"Vzz_1e21_V_per_m2": 14.4, "asymmetry": 0.09, "Vzz_axis": "towards a neighbouring S", "isotope": "17O", "quadrupole_coupling_size_MHz": 8.92, "highest_NQR_line_MHz": 2.67}, "O8": {"Vzz_1e21_V_per_m2": 14.5, "asymmetry": 0.06, "Vzz_axis": "towards a neighbouring S", "isotope": "17O", "quadrupole_coupling_size_MHz": 8.98, "highest_NQR_line_MHz": 2.69}, "O9": {"Vzz_1e21_V_per_m2": 14.0, "asymmetry": 0.12, "Vzz_axis": "towards a neighbouring S", "isotope": "17O", "quadrupole_coupling_size_MHz": 8.66, "highest_NQR_line_MHz": 2.59}, "O10": {"Vzz_1e21_V_per_m2": 14.3, "asymmetry": 0.09, "Vzz_axis": "towards a neighbouring S", "isotope": "17O", "quadrupole_coupling_size_MHz": 8.86, "highest_NQR_line_MHz": 2.65}, "O11": {"Vzz_1e21_V_per_m2": 13.8, "asymmetry": 0.11, "Vzz_axis": "towards a neighbouring S", "isotope": "17O", "quadrupole_coupling_size_MHz": 8.52, "highest_NQR_line_MHz": 2.55}, "O12": {"Vzz_1e21_V_per_m2": 14.1, "asymmetry": 0.07, "Vzz_axis": "towards a neighbouring S", "isotope": "17O", "quadrupole_coupling_size_MHz": 8.7, "highest_NQR_line_MHz": 2.61}}}, "structure": {"cell": {"a": 15.127, "b": 8.747, "c": 9.151, "beta": 124.34}, "sites": [["Fe", "4a", 0, 0.2479, 0], ["Hf", "4a", 0.2153, 0.2493, 0.6226], ["S", "4a", 0.1051, 0.034, 0.805], ["S", "4a", 0.2533, 0.3986, 0.3161], ["S", "4a", 0.461, 0.0982, 0.7974], ["O", "4a", 0.024, 0.0568, 0.1564], ["O", "4a", 0.0599, 0.142, 0.8639], ["O", "4a", 0.06, 0.3222, 0.4435], ["O", "4a", 0.1573, 0.3235, 0.1753], ["O", "4a", 0.1704, 0.1181, 0.7542], ["O", "4a", 0.1842, 0.0687, 0.4541], ["O", "4a", 0.2429, 0.4317, 0.7846], ["O", "4a", 0.2646, 0.3777, 0.4887], ["O", "4a", 0.3479, 0.3454, 0.3284], ["O", "4a", 0.3705, 0.1743, 0.7933], ["O", "4a", 0.4467, 0.1211, 0.6286], ["O", "4a", 0.4652, 0.0621, 0.3382]], "relaxed_in": "r²SCAN+U (U = 2.5 eV on Fe)", "starting_structure": "a guess, made by putting other elements into another crystal's structure, and relaxing or resizing it with learned potentials"}, "ground_state": {"method": "r²SCAN+U", "program": "dft", "energy_above_hull_meV_per_atom": 0, "magnetic_order": "antiferromagnetic"}, "notes_on_the_results": {"notes": ["By Löwdin's projections, O3's p orbital along the axis of Vzz holds 1.45 electrons, and the two across it 1.79 each on average; O5's p orbital along the axis of Vzz holds 1.45 electrons, and the two across it 1.78 each on average; O8's p orbital along the axis of Vzz holds 1.45 electrons, and the two across it 1.78 each on average. These counts move charge from anions to cations, so they compare only between sites with like neighbours, and to about 0.03 electron. In our tests such counts followed large changes of a gradient, but not always those of about 10%.", "The remaining notes are on the crystal's structure and ground state.", "The crystal's relaxation began in space group R3c with 34 atoms in the primitive cell, and didn't keep that symmetry.", "The electrons with a U may settle in several states, and this is the lowest that a search found in this cell."]}, "run_times": {"this_property": ["r²SCAN+U single point with electric field gradients (34 atoms, 72 k-points, spin-polarised): 1.7 min on 16 vCPUs (AMD EPYC).", "r²SCAN+U single point (34 atoms, 72 k-points, spin-polarised): 2.1 min on 16 vCPUs (AMD EPYC).", "Together these used 60 vCPU-minutes."]}}